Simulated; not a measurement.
{"formula": "CsK(SH)2", "space_group": "Pm", "property": "effective masses", "method": {"name": "r²SCAN+rVV10 without spin–orbit coupling or phonons, as the bare bands' conductivity masses, averaged over each edge's carriers at 300 K", "program": "The DFT code and BoltzTraP2 26.3.1", "known_error": "In our tests against HSE06 with spin–orbit coupling, r²SCAN's mean masses were 8% off for the electrons of 12 semiconductors and 13% off for the holes of nine, which were mostly too light."}, "notes": ["A carrier's mass is the harmonic mean over directions.", "The distance to the next band is the least at one k-point, among the states within 0.1 eV of the edge.", "The remaining notes are on the crystal's structure and ground state.", "The gap in r²SCAN+rVV10 is typically 20 to 30% too narrow, by our tests."], "values": {"electron_mass_mₑ": 0.46, "electron_masses_by_direction_mₑ": {"along b": 0.39, "at 17° from [10−1]": 0.42, "at 7° from [101]": 0.61}, "electron_density_of_states_mass_mₑ": 0.45, "effective_density_of_conduction_states_at_300_K_per_cm3": 7.7e+18, "conduction_bottom_at": "Γ", "distance_to_the_next_conduction_band_eV": 0.3, "hole_mass_mₑ": 1.7, "hole_masses_by_direction_mₑ": {"along b": 1.2, "at 4° from a": 1.4, "at 4° from the normal to the ab plane": 4.4}, "hole_density_of_states_mass_mₑ": 3.3, "effective_density_of_valence_states_at_300_K_per_cm3": 1.5e+20, "valence_top_at": "Γ", "distance_to_the_next_valence_band_eV": 0.02}, "structure": {"cell": {"a": 4.536, "b": 5.198, "c": 6.94, "beta": 101.64}, "sites": [["Cs", "1a", 0, 0, 0], ["K", "1b", 0.4523, 0.5, 0.5235], ["H", "1a", 0.7085, 0, 0.3583], ["H", "1b", 0.7731, 0.5, 0.1628], ["S", "1a", 0.9518, 0, 0.5059], ["S", "1b", 0.5, 0.5, 0.0432]], "relaxed_in": "r²SCAN+rVV10", "starting_structure": "a calculated one from the Open Quantum Materials Database"}, "ground_state": {"method": "r²SCAN+rVV10", "program": "dft", "energy_above_hull_meV_per_atom": 46, "magnetic_order": "none"}, "run_times": {"this_property": ["r²SCAN+rVV10 single point with band energies (6 atoms, 60 k-points, bands at 98 k-points): 12 s on 4 vCPUs (Intel Xeon).", "r²SCAN+rVV10 single point with band energies, 4 runs (6 atoms, 60 k-points): from 6 s (bands at 258 k-points) to 10 s (bands at 320 k-points) on 16 vCPUs (Intel Xeon), summing to 31 s.", "BoltzTraP2, band interpolation and Boltzmann transport (6 atoms, 6 bands, 615 irreducible k-points): 7 s on 4 vCPUs (Intel Xeon).", "Together these used 9.5 vCPU-minutes."]}}